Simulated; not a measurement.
{"material": "amorphous SiO₂/largely crystalline HfO₂ with an oxide layer of U, at 10.9×10¹⁴ cations/cm²", "family": "thinner and thicker dipole layers between amorphous silica and largely crystalline hafnia", "design": {"dopant": "U", "codopant": null, "share": 50, "cations": 12}, "added_cations_1e14_per_cm2": {"U": 10.88}, "method": "Learned potentials made this structure. NEP89 quenched the two films, and PET-MAD relaxed them, and then, with every mass set to 25 u, melted the middle of the stack at 5000 K, held it at 3200 K for 4.5 ps, cooled it to 1400 K in 9 ps and then to 100 K, and relaxed it. r²SCAN at 500 eV (PAW, Γ point, dipole correction) then relaxed it for up to 12 steps, towards 0.12 eV/Å. Atoms tagged 0 stayed where the potentials put them, and those tagged 2 moved as one body. The undoped stacks' and crystalline oxides' values were calculated beforehand in the DFT code, with the same PAW files. A threshold shift is the vacuum step of a blank, which is the same stack with a layer of HfO₂, less this stack's. The blank's layer has as many cations as this one. What HSE06 adds to the blank is taken from a blank with eight. No cell was tested for whether bonds still join the silica to the hafnia.", "check_against_measurements": "At this dose the method failed its check. With La, Al and Y, mean shifts from the blank were 0.37 V off, where predicting no shift gives 0.29, though the three came out in the measured order. From the stack with no layer, which wasn't the check's zero, they were 0.20 V off. The measured values were interpolated or scaled from other doses, and the other elements and quantities are unchecked at this one. No measured shift was compared for U.", "limits": "There is no silicon channel, gate metal or fixed charge, and the layer was put at the interface by hand. The potentials have no explicit long-range electrostatics. PET-MAD's energies favour large dipoles more than r²SCAN's do, so it probably exaggerates differences between layers. The slab's free faces can set its gap. The melt's height is fixed by an assumed volume for each oxide, which the added thickness mostly repeats.", "note": "This is one small glass. Its step scatters from glass to glass by 0.6 to 1.2 V, depending on the layer, so only the mean of many is a prediction. A state's shares are as the DFT code divides it among the atoms, and another division would give other shares.", "zero_of_the_shifts": "The blank only adds HfO₂ to HfO₂, which should shift nothing, yet its vacuum step lies 0.41 ± 0.05 V from that of the stack with no layer, for an unknown cause. So the zero of these shifts is unsure by about that much, and those from the blank were mostly more negative than the measured ones. This layer's mean shift is negative from the blank and positive from the stack with no layer, so the calculation doesn't show which way it moves a threshold.", "threshold_shift_of_all_cells_V": {"mean": -0.301, "standard_error": 0.068, "cells": 117, "mean_from_the_stack_with_no_layer": 0.096}, "r2SCAN": {"vacuum_step_hafnia_less_silica_eV": -1.216, "slab_gap_eV": 1.773, "highest_filled_state_shares": {"O": 0.95, "Si": 0.0, "Hf": 0.05, "U": 0.0}, "lowest_empty_state_shares": {"O": 0.09, "Si": 0.0, "Hf": 0.0, "U": 0.91}, "threshold_shift_V": -1.034, "largest_force_left_eV_per_angstrom": 0.108, "dopants": {"U": {"effective_coordination_number": 3.86, "oxygen_bond_angstrom": 1.961, "share_of_its_oxygens_on_Si": 0.1, "share_of_its_oxygens_on_Hf": 0.33}}, "Si_O_Si_bridges": 44, "oxygens_on_one_Si": 8, "O_O_bonds": 0}, "structure_from_the_learned_potentials": {"cell_angstrom": [10.5, 10.5, 32.0], "elements": "O O O O O Si Si Si Si O Si Si O O O O O O O O Si Si O O Si Si O O O O Si O O Si Si O O Si O O Si Si Si Si O Si O O O O O O Si Si O O O Si O O O O O Si O O O O O Si O O Hf O Hf Hf Hf Hf O O O O O O O O O O O Hf O O O O O O O O O O O O O O Hf Hf Hf O O O O O Hf Hf Hf O O O O O Hf Hf Hf Hf Hf Hf O Hf O Hf Hf O O O O O Hf Hf O O Hf O O O O O U U O O O O O O O O O O U U O O U U O O O O O O O U O O O U U O O O U O O U U O O O O O O O", "tags": "011010011110010011100101011000111100001111111011100001110000000000111001221111211121211221222121121212211212212121211212122122221122111121222112111111111111111111111111111111111111111111111111", "positions_angstrom": [[1.5, 6.109, 8.367], [8.652, 1.527, 11.868], [2.965, 3.324, 19.814], [9.453, 1.032, 5.04], [6.626, 6.606, 9.967], [4.208, 8.184, 6.045], [9.647, 2.476, 5.835], [9.312, 7.214, 12.92], [0.901, 8.859, 11.195], [2.426, 1.912, 12.332], [6.848, 3.539, 9.12], [3.072, 6.487, 8.234], [7.533, 4.379, 7.737], [1.848, 1.542, 21.317], [8.498, 3.562, 5.422], [2.8, 2.696, 7.359], [2.288, 1.347, 9.671], [9.478, 0.225, 16.921], [5.001, 8.117, 11.503], [9.347, 2.106, 7.398], [7.524, 4.675, 6.15], [4.015, 0.202, 14.614], [7.769, 8.031, 7.479], [9.376, 6.168, 9.405], [6.704, 9.218, 7.509], [0.137, 6.952, 8.742], [2.426, 4.536, 13.251], [3.265, 4.152, 5.275], [8.193, 6.123, 5.766], [9.105, 8.671, 5.239], [8.063, 5.882, 10.325], [2.909, 3.728, 10.52], [9.265, 0.613, 9.514], [4.493, 4.008, 10.9], [9.963, 10.041, 5.552], [0.976, 9.902, 5.032], [5.645, 8.907, 6.324], [2.952, 1.328, 8.224], [4.911, 0.174, 10.976], [4.571, 1.509, 21.165], [5.119, 6.777, 10.619], [4.08, 9.425, 11.736], [9.879, 1.122, 10.928], [1.977, 2.416, 10.851], [0.19, 7.853, 12.307], [2.338, 2.895, 5.803], [8.377, 8.305, 13.707], [3.848, 6.775, 9.613], [5.305, 3.939, 9.464], [3.351, 7.867, 7.398], [0.69, 3.065, 5.671], [9.98, 10.101, 7.174], [4.397, 5.188, 5.913], [5.633, 0.478, 9.519], [6.098, 9.467, 9.029], [4.821, 5.468, 11.531], [5.934, 4.643, 5.71], [2.359, 10.478, 5.647], [3.961, 5.355, 7.482], [3.424, 9.337, 5.225], [2.252, 0.192, 7.279], [2.692, 1.472, 5.053], [4.458, 0.77, 8.488], [8.807, 7.499, 6.372], [10.143, 7.243, 7.235], [4.354, 6.725, 5.298], [0.567, 8.183, 9.728], [7.789, 4.254, 10.251], [6.668, 1.848, 9.451], [9.003, 0.622, 7.955], [7.481, 0.161, 7.526], [2.527, 9.08, 11.306], [4.119, 5.074, 26.539], [5.269, 3.323, 26.964], [8.493, 8.622, 22.864], [8.447, 1.629, 22.827], [2.168, 8.92, 19.107], [0.485, 10.396, 21.469], [0.019, 3.332, 26.968], [1.612, 9.464, 17.067], [4.336, 10.332, 23.041], [1.71, 3.338, 23.198], [2.827, 3.33, 26.915], [8.241, 1.829, 14.744], [5.589, 5.074, 25.15], [7.258, 4.814, 21.269], [7.055, 1.535, 21.405], [5.588, 8.576, 25.147], [0.015, 10.331, 26.963], [5.862, 10.269, 21.595], [8.073, 10.33, 26.913], [8.115, 8.579, 24.956], [5.59, 1.577, 25.145], [10.382, 10.315, 14.587], [2.824, 10.327, 26.91], [9.016, 7.913, 16.29], [4.736, 5.108, 21.478], [2.868, 1.582, 24.955], [7.118, 8.557, 21.451], [2.866, 8.581, 24.951], [1.985, 8.641, 21.195], [5.266, 10.326, 26.96], [5.264, 6.824, 26.962], [4.272, 6.876, 23.152], [5.763, 6.888, 21.663], [1.454, 10.332, 25.437], [5.759, 3.248, 21.683], [8.117, 5.078, 24.958], [0.015, 6.828, 26.964], [6.999, 10.316, 23.317], [8.072, 6.832, 26.913], [6.202, 9.782, 19.335], [6.708, 3.326, 25.438], [3.166, 1.516, 22.824], [1.457, 3.332, 25.439], [1.753, 10.305, 23.245], [6.992, 6.716, 23.279], [8.119, 1.582, 24.957], [9.524, 10.407, 23.016], [8.076, 3.33, 26.915], [3.23, 5.095, 22.858], [4.117, 8.575, 26.536], [9.367, 8.579, 26.541], [8.481, 5.087, 22.858], [6.703, 6.826, 25.439], [9.37, 5.078, 26.542], [2.823, 6.831, 26.906], [4.122, 1.576, 26.539], [0.988, 7.096, 19.385], [0.523, 6.908, 21.612], [6.705, 10.327, 25.438], [0.338, 8.581, 25.151], [4.242, 3.25, 23.083], [9.85, 1.65, 21.193], [1.875, 5.201, 21.361], [6.37, 6.486, 19.558], [9.371, 1.581, 26.542], [3.202, 8.608, 22.84], [0.34, 1.585, 25.151], [2.868, 5.076, 24.953], [1.452, 6.83, 25.435], [9.55, 6.837, 23.116], [7.015, 3.333, 23.339], [0.338, 5.08, 25.149], [7.388, 3.706, 13.233], [5.288, 4.996, 17.535], [8.626, 10.178, 15.147], [4.257, 6.145, 16.51], [6.153, 7.568, 16.913], [1.739, 6.924, 23.27], [3.628, 10.335, 18.988], [6.184, 6.19, 14.779], [4.039, 9.755, 13.315], [0.798, 10.258, 19.457], [0.354, 2.439, 10.795], [6.903, 0.104, 13.25], [4.365, 9.812, 15.944], [4.929, 1.545, 14.335], [6.89, 1.926, 13.02], [3.229, 3.049, 13.902], [4.623, 8.536, 21.289], [2.396, 5.468, 17.626], [0.631, 3.396, 21.245], [0.503, 5.646, 18.0], [7.002, 9.895, 16.01], [5.266, 1.359, 17.709], [0.336, 2.32, 15.947], [9.921, 8.597, 21.35], [0.228, 10.315, 11.413], [10.44, 3.409, 13.491], [9.858, 5.243, 21.22], [5.234, 9.531, 17.755], [0.398, 3.721, 19.346], [3.327, 7.075, 15.334], [8.04, 4.59, 15.938], [1.011, 0.713, 16.594], [7.65, 6.956, 15.545], [4.946, 2.972, 12.06], [9.095, 5.992, 18.288], [8.151, 3.47, 18.569], [7.22, 4.905, 19.024], [8.471, 6.439, 11.776], [5.729, 3.393, 19.616], [4.036, 2.235, 18.847], [9.308, 3.868, 14.769], [2.603, 0.952, 14.897], [9.566, 3.378, 22.965], [9.362, 6.089, 14.121], [3.808, 7.92, 18.047], [0.167, 4.844, 16.27], [3.96, 4.057, 15.38], [2.454, 1.87, 17.573]]}, "structure_after_r2SCAN": {"cell_angstrom": [10.5, 10.5, 32.0], "elements": "O O O O O Si Si Si Si O Si Si O O O O O O O O Si Si O O Si Si O O O O Si O O Si Si O O Si O O Si Si Si Si O Si O O O O O O Si Si O O O Si O O O O O Si O O O O O Si O O Hf O Hf Hf Hf Hf O O O O O O O O O O O Hf O O O O O O O O O O O O O O Hf Hf Hf O O O O O Hf Hf Hf O O O O O Hf Hf Hf Hf Hf Hf O Hf O Hf Hf O O O O O Hf Hf O O Hf O O O O O U U O O O O O O O O O O U U O O U U O O O O O O O U O O O U U O O O U O O U U O O O O O O O", "tags": "011010011110010011100101011000111100001111111011100001110000000000111001221111211121211221222121121212211212212121211212122122221122111121222112111111111111111111111111111111111111111111111111", "positions_angstrom": [[1.5, 6.109, 8.367], [8.766, 1.485, 11.916], [3.758, 3.178, 19.785], [9.453, 1.032, 5.04], [6.655, 6.587, 9.955], [4.208, 8.184, 6.045], [9.647, 2.476, 5.835], [9.577, 7.077, 12.801], [1.016, 8.827, 11.116], [2.55, 1.783, 12.334], [6.873, 3.533, 9.123], [3.072, 6.487, 8.234], [7.533, 4.379, 7.737], [2.745, 1.325, 21.163], [8.498, 3.562, 5.422], [2.8, 2.696, 7.359], [2.286, 1.329, 9.667], [9.863, -0.113, 16.952], [5.065, 8.118, 11.482], [9.347, 2.106, 7.398], [7.524, 4.675, 6.15], [4.186, 0.107, 14.651], [7.769, 8.031, 7.479], [9.403, 6.158, 9.379], [6.704, 9.218, 7.509], [0.151, 6.957, 8.725], [2.636, 4.428, 13.25], [3.265, 4.152, 5.275], [8.193, 6.123, 5.766], [9.105, 8.671, 5.239], [8.096, 5.868, 10.3], [2.987, 3.671, 10.593], [9.304, 0.638, 9.517], [4.564, 3.996, 10.962], [9.963, 10.041, 5.552], [0.976, 9.902, 5.032], [5.645, 8.907, 6.324], [2.952, 1.328, 8.224], [4.963, 0.19, 10.976], [5.437, 1.307, 20.953], [5.147, 6.768, 10.609], [4.155, 9.433, 11.718], [9.962, 1.077, 10.933], [2.056, 2.358, 10.893], [0.447, 7.694, 12.178], [2.338, 2.895, 5.803], [8.785, 8.262, 13.622], [3.866, 6.76, 9.612], [5.342, 3.931, 9.51], [3.351, 7.867, 7.398], [0.69, 3.065, 5.671], [9.98, 10.101, 7.174], [4.397, 5.188, 5.913], [5.65, 0.488, 9.506], [6.1, 9.467, 9.024], [4.861, 5.477, 11.546], [5.934, 4.643, 5.71], [2.359, 10.478, 5.647], [3.961, 5.355, 7.482], [3.424, 9.337, 5.225], [2.252, 0.192, 7.279], [2.692, 1.472, 5.053], [4.458, 0.77, 8.488], [8.807, 7.499, 6.372], [10.143, 7.243, 7.235], [4.354, 6.725, 5.298], [0.61, 8.221, 9.647], [7.833, 4.238, 10.249], [6.697, 1.847, 9.419], [9.003, 0.622, 7.955], [7.481, 0.161, 7.526], [2.621, 9.108, 11.226], [5.081, 4.889, 26.356], [6.231, 3.138, 26.781], [9.38, 8.422, 22.675], [9.34, 1.428, 22.654], [2.747, 8.689, 18.891], [1.358, 10.213, 21.365], [0.981, 3.148, 26.785], [2.093, 9.326, 16.978], [5.272, 10.143, 22.854], [2.66, 3.146, 23.027], [3.789, 3.146, 26.732], [8.516, 1.755, 14.873], [6.551, 4.89, 24.967], [8.202, 4.548, 20.967], [7.941, 1.337, 21.219], [6.55, 8.391, 24.965], [0.977, 10.147, 26.78], [6.76, 10.068, 21.383], [9.035, 10.145, 26.73], [9.077, 8.395, 24.773], [6.552, 1.393, 24.962], [10.798, 10.417, 14.58], [3.786, 10.143, 26.728], [9.389, 7.721, 16.17], [5.676, 4.906, 21.329], [3.83, 1.398, 24.772], [8.007, 8.376, 21.233], [3.828, 8.397, 24.768], [2.83, 8.508, 20.991], [6.228, 10.142, 26.777], [6.226, 6.64, 26.78], [5.202, 6.706, 22.96], [6.648, 6.728, 21.457], [2.416, 10.148, 25.254], [6.672, 3.044, 21.496], [9.079, 4.894, 24.775], [0.977, 6.644, 26.781], [7.934, 10.124, 23.11], [9.034, 6.648, 26.731], [6.912, 9.615, 19.099], [7.669, 3.142, 25.255], [4.098, 1.31, 22.66], [2.419, 3.148, 25.257], [2.687, 10.116, 23.078], [7.928, 6.518, 23.05], [9.081, 1.397, 24.774], [10.443, 10.212, 22.885], [9.038, 3.145, 26.732], [4.175, 4.92, 22.68], [5.078, 8.391, 26.353], [10.329, 8.394, 26.358], [9.368, 4.896, 22.634], [7.665, 6.641, 25.256], [10.332, 4.894, 26.359], [3.784, 6.646, 26.724], [5.084, 1.391, 26.356], [1.692, 6.931, 19.234], [1.425, 6.727, 21.447], [7.667, 10.143, 25.255], [1.3, 8.397, 24.968], [5.174, 3.043, 22.898], [10.744, 1.46, 21.086], [2.783, 5.03, 21.213], [7.051, 6.258, 19.372], [10.332, 1.397, 26.36], [4.098, 8.426, 22.644], [1.302, 1.4, 24.969], [3.83, 4.892, 24.77], [2.414, 6.646, 25.252], [10.464, 6.63, 22.912], [7.959, 3.169, 23.129], [1.3, 4.896, 24.966], [7.692, 3.673, 13.406], [5.752, 4.755, 17.418], [9.089, 10.088, 15.083], [4.682, 5.885, 16.416], [6.604, 7.336, 16.921], [2.678, 6.773, 23.08], [4.305, 10.104, 18.872], [6.436, 6.194, 14.642], [4.098, 9.729, 13.306], [1.498, 10.216, 19.266], [0.433, 2.402, 10.889], [7.056, 0.121, 13.285], [4.763, 9.691, 15.869], [5.075, 1.474, 14.336], [7.116, 1.931, 13.165], [3.375, 2.916, 13.888], [5.494, 8.354, 21.093], [2.874, 5.051, 17.637], [1.547, 3.185, 21.166], [1.063, 5.235, 18.104], [7.44, 9.517, 15.804], [5.87, 1.139, 17.547], [0.546, 2.232, 16.496], [10.802, 8.426, 21.191], [0.262, 10.235, 11.406], [10.871, 3.091, 13.867], [10.812, 5.03, 21.019], [5.792, 9.313, 17.612], [1.138, 3.321, 19.248], [3.625, 6.824, 15.366], [8.387, 4.712, 16.072], [1.352, 0.607, 16.968], [7.957, 6.927, 15.373], [5.064, 2.995, 12.15], [9.784, 5.828, 18.419], [8.888, 3.292, 18.284], [7.853, 4.673, 18.753], [8.553, 6.443, 11.73], [6.497, 3.153, 19.415], [4.711, 1.986, 18.788], [9.673, 3.773, 14.994], [2.814, 0.89, 15.044], [10.504, 3.204, 22.803], [9.622, 5.907, 13.96], [4.308, 7.72, 17.897], [0.594, 4.888, 16.151], [4.243, 3.992, 15.302], [3.022, 1.708, 17.637]]}, "run_times": ["melt and quench of 2 cells with the learned potential PET-MAD, 64 runs (192 atoms): 3,184 to 7,906 s each on 4 vCPUs (AMD EPYC, Intel Xeon).", "r²SCAN relaxation, 128 runs (192 atoms): 1,016 to 10,690 s each on 16 vCPUs (AMD EPYC, Intel Xeon).", "HSE06 single point, 4 runs (192 atoms): 844 to 1,442 s each on 16 vCPUs (AMD EPYC)."]}